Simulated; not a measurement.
{"material": "amorphous As₂₈Se₇₂", "family": "selector and phase-change alloys", "design": {"base": "Se", "second": "As", "second_percent": 28, "third": null, "third_percent": 0, "fourth": null, "fourth_percent": 0}, "nominal_atomic_percent": {"As": 28.0, "Se": 72.0}, "method": "One cell of this glass, which learned potentials quenched from the melt and DFT then relaxed. One cell's values scatter about the glass's. The melts were cooled under a load, which was chosen to bring six trial glasses near their measured densities. So fast a quench leaves more disorder than a real glass has, and the composition may really crystallise or unmix. VASP then calculated the cells in r²SCAN+rVV10 at one k-point, without spin. A cell counts as relaxed if no force is over 0.15 eV/Å. A learned potential proposes how the ions follow a strain or a field, and directions in which it slides are pinned. That can leave one cell's modulus a fifth too high. The moduli are Voigt's averages, an upper bound. Neighbours are counted within 0.4 Å of the sum of their covalent radii but not across four-membered rings, and their means are over the atoms. The mean bond length averages each kind of bond's median. The formation energy is from the elements' crystals and molecules, whose runs had their own cutoff and k-meshes, with no correction. The electrons' responses are plain r²SCAN's. The spectrum is of independent electrons on a finer mesh, with the empty bands raised by HSE06's shift. Tauc's line is fitted where α is 100,000 to 400,000 per cm. The index is at 1550 nm, from that spectrum alone. The index leaves out the defects' absorption, below the Tauc gap or under 0.25 eV in r²SCAN. A nearly gapless cell's index can be a fifth from the others'.", "check_against_measurements": {"summary": "Against measurements on chalcogenide films and glasses, this method's mean error, and its root-mean-square error in a change, were: density 3% low and 4% (32 cases, and 1 with no value); Young's modulus 14% low and 20% (32 cases); index 7% high and 11% (18 cases); dielectric constant κ 4% high and 24% (8 cases, and 2 with no value); Tauc gap 22% low and 29% (27 cases). Over amorphous materials of all sorts, they were 1% high and 2% for 50 bond lengths, and 1% high and 13% for 53 coordination numbers. Between like materials the Tauc gap did no better than predicting no change. There were too few cases to judge dielectric constant κ. No formation energy or thermal conductivity was compared.", "properties": {"density": {"bar": "met", "least_change_taken_as_resolved": "10%"}, "Young's modulus": {"bar": "missed, with an error in a change of 20%, against a bar of 13% and 44% for predicting no change", "least_change_taken_as_resolved": "22%"}, "refractive index": {"bar": "missed, with an error in a change of 11%, against a bar of 3.5% and 22% for predicting no change", "least_change_taken_as_resolved": "13%"}, "mean bond length": {"bar": "missed, with an error in a change of 2.7% among films, against a bar of 2% and 22% for predicting no change", "least_change_taken_as_resolved": "4%"}, "mean coordination number": {"bar": "missed, with an error in a change of 13% (15% among films), against a bar of 10% and 69% for predicting no change", "least_change_taken_as_resolved": "17%"}}, "failed": {"Tauc gap, between like materials": "an error in a change of 29%, against a bar of 9% and 24% for predicting no change"}}, "atoms_in_the_cell": {"As": 28, "Se": 72}, "density_g_per_cm3": 4.203, "youngs_modulus_gpa": 11.57, "mean_coordination": 2.3, "mean_bond_length_angstrom": 2.407, "formation_energy_ev_per_atom": 0.006, "static_dielectric_constant": 10.428, "refractive_index": 2.7, "tauc_gap_ev": 1.417, "bulk_modulus_gpa": 10.294, "shear_modulus_gpa": 4.407, "electronic_dielectric_constant": 6.932, "hse06_gap_between_levels_at_gamma_ev": 1.525, "failures": [], "structure_from_the_learned_potential": {"cubic_cell_side_angstrom": 14.469, "positions_angstrom": {"As": [[9.839, 12.406, 5.565], [9.325, 10.099, 12.773], [3.937, 2.144, 1.355], [4.652, 5.41, 4.968], [0.277, 13.415, 4.747], [12.568, 0.308, 6.649], [3.282, 10.45, 2.956], [0.375, 2.014, 1.448], [11.075, 10.393, 9.832], [0.453, 10.619, 10.49], [6.306, 11.19, 5.339], [13.145, 6.976, 6.72], [8.494, 9.677, 2.799], [1.41, 8.249, 4.79], [8.575, 7.353, 0.096], [10.697, 2.397, 14.333], [7.91, 4.976, 11.866], [2.823, 9.422, 13.212], [4.05, 13.862, 6.059], [1.872, 13.431, 2.136], [9.701, 3.661, 9.039], [4.483, 2.899, 9.442], [2.017, 7.737, 0.419], [6.223, 13.827, 11.316], [10.561, 0.672, 2.567], [13.298, 7.197, 2.437], [11.105, 13.182, 11.712], [14.206, 14.361, 10.129]], "Se": [[12.966, 3.99, 7.314], [13.885, 9.128, 5.848], [1.431, 0.24, 0.168], [1.312, 12.651, 9.529], [0.924, 10.878, 12.849], [6.431, 4.238, 8.825], [1.047, 5.865, 4.947], [11.857, 7.542, 13.449], [10.653, 9.895, 7.412], [2.645, 4.083, 8.42], [0.606, 3.259, 10.867], [4.839, 0.509, 12.948], [11.931, 2.733, 9.098], [14.22, 12.343, 2.641], [11.776, 0.325, 0.511], [13.711, 3.44, 12.784], [0.866, 3.873, 14.432], [10.201, 0.24, 6.105], [1.603, 1.151, 11.021], [8.733, 12.058, 14.032], [5.594, 11.653, 12.106], [8.207, 7.302, 2.477], [2.986, 11.674, 0.911], [10.887, 9.801, 3.14], [4.193, 3.979, 11.562], [11.59, 10.781, 12.786], [0.414, 5.399, 2.705], [6.421, 11.752, 14.304], [8.302, 0.335, 1.773], [7.027, 4.902, 5.225], [7.27, 7.309, 11.597], [3.839, 8.343, 1.924], [2.179, 0.664, 7.018], [11.002, 7.622, 7.965], [2.607, 7.914, 11.312], [4.763, 5.519, 2.548], [5.852, 14.183, 7.649], [5.521, 11.339, 3.083], [6.884, 3.158, 6.766], [4.855, 7.762, 5.525], [10.756, 5.796, 4.789], [11.825, 3.693, 5.289], [14.386, 7.491, 8.712], [8.895, 1.865, 10.439], [2.185, 2.555, 2.966], [13.49, 0.991, 4.498], [12.059, 5.97, 0.717], [6.34, 7.747, 13.692], [8.476, 1.418, 14.147], [9.983, 5.385, 10.729], [8.532, 4.97, 14.23], [2.632, 2.882, 6.405], [13.612, 6.003, 10.422], [10.591, 3.056, 2.254], [5.753, 3.402, 2.306], [13.891, 7.447, 12.286], [13.211, 12.468, 6.347], [10.953, 1.362, 11.454], [7.65, 13.156, 4.884], [4.87, 0.163, 2.398], [5.76, 2.649, 12.708], [7.955, 9.447, 5.129], [11.501, 12.704, 9.351], [13.39, 13.672, 12.303], [2.607, 9.72, 9.853], [4.591, 13.534, 9.57], [9.39, 6.377, 6.56], [8.766, 10.613, 10.443], [0.107, 8.897, 1.273], [5.034, 1.031, 4.615], [10.874, 12.154, 3.341], [2.869, 8.209, 6.702]]}}, "structure_relaxed_by_dft": {"cubic_cell_side_angstrom": 14.542, "positions_angstrom": {"As": [[9.855, 12.439, 5.542], [9.258, 10.231, 12.949], [3.919, 1.978, 1.467], [4.768, 5.396, 4.88], [0.179, 13.392, 4.758], [12.506, 0.193, 6.777], [3.405, 10.438, 2.87], [0.332, 1.956, 1.471], [11.077, 10.37, 10.018], [0.437, 10.642, 10.45], [6.357, 11.165, 5.27], [13.308, 7.006, 6.739], [8.705, 9.69, 2.839], [1.49, 8.293, 4.758], [8.616, 7.404, 0.151], [10.754, 2.408, 14.283], [8.062, 4.982, 12.047], [2.69, 9.474, 13.272], [4.015, 14.017, 6.216], [1.783, 13.354, 2.187], [9.782, 3.76, 9.167], [4.573, 3.017, 9.402], [1.937, 7.727, 0.399], [6.17, 14.082, 11.39], [10.534, 0.75, 2.528], [13.275, 7.174, 2.367], [11.15, 13.265, 11.778], [14.288, 14.415, 10.23]], "Se": [[13.008, 4.09, 7.265], [14.117, 9.183, 5.933], [1.401, 0.145, 0.231], [1.423, 12.725, 9.764], [0.699, 10.786, 12.853], [6.575, 4.315, 8.813], [1.039, 5.914, 4.925], [11.961, 7.657, 13.457], [10.801, 9.927, 7.566], [2.718, 4.193, 8.415], [0.624, 3.266, 10.958], [4.793, 0.665, 13.04], [11.993, 2.763, 8.967], [14.19, 12.317, 2.652], [11.756, 0.312, 0.483], [13.788, 3.507, 12.866], [0.903, 3.775, 14.515], [10.149, 0.195, 6.2], [1.596, 1.141, 11.134], [8.73, 12.211, 14.196], [5.619, 11.872, 12.163], [8.272, 7.337, 2.538], [2.97, 11.7, 0.874], [11.111, 9.901, 3.253], [4.207, 4.063, 11.526], [11.557, 10.85, 12.932], [0.362, 5.425, 2.686], [6.385, 11.987, 14.38], [8.268, 0.487, 1.689], [7.159, 4.927, 5.19], [7.531, 7.352, 11.738], [3.833, 8.308, 1.801], [2.082, 0.731, 7.095], [11.145, 7.646, 8.032], [2.626, 7.94, 11.377], [4.906, 5.447, 2.451], [5.836, 14.434, 7.742], [5.688, 11.19, 2.963], [7.018, 3.209, 6.763], [4.935, 7.772, 5.38], [10.785, 5.932, 4.83], [11.748, 3.804, 5.29], [0.035, 7.386, 8.742], [8.975, 1.871, 10.432], [2.131, 2.51, 3.006], [13.508, 0.949, 4.676], [12.139, 5.981, 0.54], [6.421, 7.838, 13.732], [8.485, 1.51, 14.114], [10.217, 5.32, 11.002], [8.49, 4.988, 14.421], [2.522, 2.921, 6.435], [13.723, 5.966, 10.456], [10.703, 3.111, 2.117], [5.767, 3.269, 2.344], [13.963, 7.544, 12.232], [13.184, 12.445, 6.362], [11.078, 1.338, 11.417], [7.66, 13.169, 4.877], [4.845, 0.045, 2.611], [5.74, 2.797, 12.798], [8.116, 9.521, 5.171], [11.71, 12.64, 9.47], [13.423, 13.836, 12.412], [2.641, 9.737, 9.903], [4.57, 13.707, 9.628], [9.469, 6.491, 6.654], [8.786, 10.815, 10.588], [0.08, 8.904, 1.337], [5.028, 1.074, 4.744], [10.835, 12.233, 3.289], [2.994, 8.175, 6.639]]}}, "run_times": ["melt and quench on a learned NEP in LAMMPS, and an anneal on PET-MAD-S 1.6, 6 runs (100 atoms): 739 to 891 s each on 4 vCPUs (AMD EPYC, Intel Xeon).", "r²SCAN+rVV10 relaxation in VASP, 6 runs (100 atoms): 879 to 1,586 s each on 16 vCPUs (AMD EPYC, Intel Xeon).", "r²SCAN response to a field in VASP, 4 runs (100 atoms): 2,341 to 4,036 s each on 16 vCPUs (AMD EPYC, Intel Xeon).", "r²SCAN+rVV10 force constants in VASP, 4 runs (100 atoms): 465 to 912 s each on 16 vCPUs (AMD EPYC, Intel Xeon).", "r²SCAN+rVV10 elastic constants in VASP, 5 runs (100 atoms): 664 to 1,295 s each on 16 vCPUs (AMD EPYC).", "HSE06 levels in VASP, 4 runs (100 atoms): 184 to 264 s each on 16 vCPUs (AMD EPYC).", "r²SCAN optical spectrum in VASP, 4 runs (100 atoms): 566 to 880 s each on 16 vCPUs (AMD EPYC).", "r²SCAN+rVV10 elastic constants in VASP, with no result: 336 s on 16 vCPUs (AMD EPYC)."]}